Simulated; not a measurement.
{"formula": "Pd2Pt4Ag", "space_group": "C2/m", "property": "relaxed structure and formation energy", "method": {"name": "r²SCAN", "program": "dft", "known_error": "On alloys and other crystals with few anions or none in our tests, it missed measured formation enthalpies by 0.05 eV per atom and volumes by 1.5% on average. Its competing phases and elements may have used any of our builds. Put on one zero, their energies agreed within 0.13 meV per atom in nine of ten, but about one magnetic run in fifty ended in another state."}, "notes": ["A learned potential took the relaxation's first steps, and DFT finished it. No distortion of lower symmetry was looked for, except any that an order of spins or orbitals brings, so the crystal may be unstable against one.", "The values with spin–orbit coupling rest on a further run, with no atom moved. All the others leave it out.", "The hull is built from a list of measured and predicted phases of these elements, in the same method. Most of those were relaxed by a learned potential and then loosely by DFT, which in a few left the potential's cell as it was.", "In our tests the cohesive energies of 22 transition metals missed by 0.4 eV per atom on average, and a compound carries its elements' errors in proportion.", "The states at the Fermi level are averaged over about 0.1 eV.", "A label such as Pt1 counts that element's sites, in the structure's order.", "The formation energy is relative to fcc Pd (ferromagnetic in r²SCAN, unlike the real metal; the moments lower that metal by about 10 meV per Pd atom), fcc Pt and fcc Ag.", "Our list of phases has no other structure of this formula, so none was compared.", "This is the lowest state found from eight collinear starts."], "structure": {"cell": {"a": 8.738, "b": 3.962, "c": 6.299, "beta": 99.06}, "sites": [["Pd", "4i", 0.2867, 0, 0.8585], ["Pt", "4i", 0.1443, 0, 0.4306], ["Pt", "4i", 0.4286, 0, 0.2908], ["Ag", "2a", 0, 0, 0]], "relaxed_in": "r²SCAN", "before_relaxation": {"source": "a calculated one from the Alexandria database", "space_group": "C2/m", "cell": {"a": 8.829, "b": 3.99, "c": 6.352, "beta": 98.8}, "sites": [["Pd", "4i", 0.2866, 0, 0.8574], ["Pt", "4i", 0.1436, 0, 0.4307], ["Pt", "4i", 0.4277, 0, 0.2909], ["Ag", "2a", 0, 0, 0]]}}, "values": {"formation_energy_eV_per_atom": -0.009, "energy_above_hull_meV_per_atom": 40, "cohesive_energy_eV_per_atom": 4.84, "band_gap_eV": 0.0, "states_at_fermi_level_per_eV_per_atom": 1.39, "unenhanced_sommerfeld_coefficient_mJ_per_K2_per_mol_of_atoms": 3.28, "density_g_per_cm3": 16.98, "volume_Å3_per_atom": 15.38, "magnetic_order": "none", "formation_energy_with_spin_orbit_eV_per_atom": -0.014, "band_gap_with_spin_orbit_eV": 0.0, "states_at_fermi_level_with_spin_orbit_per_eV_per_atom": 1.29, "dimensions_of_bonding": 3, "is_polar": false, "nearest_neighbours_Å": {"Pt–Pt": 2.73, "Pd–Ag": 2.77}, "neighbours": {"Pd": "3 Ag (2 at 2.77 and 1 at 2.79 Å), 7 Pt (4 at 2.79, 1 at 2.81 and 2 at 2.82 Å) and 2 Pd at 2.81 Å [cuboctahedron]", "Pt1": "8 Pt at 2.76 to 2.80 Å, 3 Pd (1 at 2.79 and 2 at 2.82 Å) and 1 Ag at 2.81 Å [cuboctahedron]", "Pt2": "6 Pt at 2.73 to 2.79 Å, 4 Pd (3 at 2.79 and 1 at 2.81 Å) and 2 Ag at 2.83 Å [cuboctahedron]", "Ag": "6 Pd (4 at 2.77 and 2 at 2.79 Å) and 6 Pt (2 at 2.81 and 4 at 2.83 Å) [cuboctahedron]"}, "shortest_distances_of_other_pairs_Å": {"Ag–Ag": 3.96}, "lowest_mixture_of_other_formulas": [{"formula": "Pd3Pt5", "space_group": "R-3m", "share_of_atoms": 0.686, "formation_energy_eV_per_atom": -0.036, "structure_is_from": "Alexandria"}, {"formula": "PtAg", "space_group": "R-3m", "share_of_atoms": 0.257, "formation_energy_eV_per_atom": -0.082, "structure_is_from": "the Materials Project"}, {"formula": "Pd2PtAg", "space_group": "Cmmm", "share_of_atoms": 0.057, "formation_energy_eV_per_atom": -0.066, "structure_is_from": "OQMD"}], "energy_above_that_mixture_meV_per_atom": 40}, "run_times": {"relaxation_and_ground_state": ["The learned potential PET-MAD, first guess at the structure, which DFT may not use (7 atoms): 11 s on 4 vCPUs (AMD EPYC).", "r²SCAN single point, 16 runs (7 atoms): from 9 s (100 k-points, spin-polarised) to 27 s (300 k-points, spin-polarised, light settings) on 4 vCPUs (AMD EPYC), summing to 5.3 min.", "r²SCAN single point, 6 runs (spin-polarised): from 13 s (14 atoms, 160 k-points, light settings) to 23 s (7 atoms, 810 k-points) on 16 vCPUs (AMD EPYC), summing to 1.9 min.", "r²SCAN relaxation, 2 runs (7 atoms, 400 k-points, spin-polarised, 5 steps): 21 to 32 s each on 16 vCPUs (AMD EPYC).", "r²SCAN single point with band energies (7 atoms, 480 k-points, bands at 516 k-points): 12 s on 16 vCPUs (AMD EPYC).", "r²SCAN single point with density of states (7 atoms, 192 k-points, 1,536-point k-mesh for the density of states): 9 s on 16 vCPUs (AMD EPYC).", "r²SCAN+SOC single point with density of states (7 atoms, 192 k-points, 1,536-point k-mesh for the density of states): 25 s on 16 vCPUs (AMD EPYC).", "Together these used 78 vCPU-minutes."]}}